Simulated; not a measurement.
{"material": "amorphous Be₀.₆Y₀.₄O₁.₂ on GaN", "family": "amorphous insulators on GaN and silicon carbide", "design": {"channel": "GaN", "host": "Be", "guest": "Y", "share": 0.4, "nitrogen": 0}, "what": "one cell of amorphous Be₀.₆Y₀.₄O₁.₂", "formula": "Be33Y22O66", "method": "Quenched from the melt with the learned potential PET-MAD, which also gave the vibrations, and relaxed with its cell in r²SCAN (our DFT code). The gap with vibrations is from one snapshot, so its difference from the gap at rest is noisy. A gap is at Γ. It passes over one filled level for every 20 anions, and up to as many empty ones that are spread over fewer than ten atoms. The optical permittivity is from r²SCAN in VASP.", "check_against_measurements": {"summary": "Barriers for holes were compared with 18 photoemission values from three groups, mostly of simple oxides on GaN. A change of insulator within one group's values was 0.63 eV off, against 1.03 eV for predicting no change, but among the metal oxides alone it was hardly better than predicting no change. Barriers for electrons failed the same check (1.6 eV off, no better than no change), and oxynitrides, the interface's own dipole and the other properties are unchecked.", "properties": {"barrier for holes": {"bar": "missed, with an error in a change of 0.63 eV, where 0.5 was allowed and predicting no change gives 1.03", "least_change_taken_as_resolved": "0.65 eV"}}, "failed": {"barrier for electrons": "an error in a change of 1.63 eV, against a bar of 0.50 and 1.60 for predicting no change"}}, "known_limit": "Against 12 measured cases on GaN and SiC, ten of this method's conduction edges were within about 0.8 eV, as often high as low. MgO's was about 3 eV too low, and that of an oxide of Al and Ti 1.5 eV too high. So a change in the barrier for electrons between insulators was no better than predicting none.", "caveats": ["By our own rule, a cell is partly crystallised if its cations' strongest Bragg peak is over half a perfect crystal's. Glassy ones have 0.15 to 0.4 of it, and some lie between.", "The hybrid's gaps of these glasses can miss those of real films by about 2 eV either way. Silica's is 9.9 eV against a measured 8.9 (Afanas'ev and Stesmans, 2000), and MgO's barriers on GaN are 2.3 eV for holes and 0.1 for electrons, against a measured 1.2 and 2.8 (Supardan and colleagues, 2019)."], "quench_ps": 15.0, "partly_crystallised": false, "density_g_cm3": 4.112, "optical_permittivity_zz": 3.345, "gap_ev": {"r2scan": 4.993, "hse06": 6.045, "dielectric_dependent_pbe0": 7.256, "dielectric_dependent_pbe0_with_vibrations": 7.058}, "cations": {"Be": {"anions_around": 3.697, "median_bond_angstrom": 1.624}, "Y": {"anions_around": 6.818, "median_bond_angstrom": 2.311}}, "largest_force_left_ev_angstrom": 0.023, "structure_from_learned_potential": {"lattice_angstrom": [[11.031, 0.0, 0.0], [0.0, 11.031, 0.0], [0.0, 0.0, 11.031]], "sites_fractional": [["O", 0.4295, 0.0079, 0.8801], ["O", 0.6568, 0.3103, 0.7551], ["O", 0.7786, 0.41, 0.6093], ["O", 0.0706, 0.0745, 0.4475], ["O", 0.5101, 0.5558, 0.0067], ["O", 0.5455, 0.7343, 0.8154], ["O", 0.6003, 0.2753, 0.4968], ["Y", 0.543, 0.9213, 0.4281], ["Y", 0.3973, 0.7173, 0.967], ["Y", 0.0671, 0.1997, 0.8536], ["O", 0.6014, 0.0555, 0.5847], ["O", 0.6223, 0.1522, 0.9061], ["O", 0.6676, 0.6321, 0.1655], ["O", 0.2434, 0.7355, 0.4999], ["Be", 0.3101, 0.8237, 0.5965], ["O", 0.465, 0.0667, 0.1535], ["Be", 0.5625, 0.0272, 0.8957], ["Be", 0.245, 0.372, 0.3809], ["Y", 0.3146, 0.0596, 0.726], ["Y", 0.7134, 0.5578, 0.974], ["O", 0.0027, 0.7152, 0.029], ["Y", 0.1587, 0.7489, 0.1703], ["Y", 0.3662, 0.4076, 0.7263], ["Be", 0.8421, 0.5347, 0.5663], ["Be", 0.7348, 0.0445, 0.5061], ["Y", 0.0629, 0.5153, 0.7915], ["Be", 0.6388, 0.366, 0.6247], ["Y", 0.297, 0.0533, 0.0334], ["O", 0.523, 0.4537, 0.6045], ["Be", 0.1108, 0.0188, 0.5773], ["Be", 0.8752, 0.7867, 0.0311], ["Be", 0.9089, 0.2372, 0.6165], ["Y", 0.2664, 0.4306, 0.0389], ["O", 0.4242, 0.1157, 0.4223], ["Y", 0.7883, 0.3183, 0.4072], ["Y", 0.4992, 0.2285, 0.2657], ["Be", 0.519, 0.1652, 0.5427], ["O", 0.2366, 0.8464, 0.0163], ["O", 0.4682, 0.8035, 0.581], ["O", 0.1554, 0.5001, 0.4311], ["Y", 0.0524, 0.717, 0.5409], ["O", 0.3942, 0.6099, 0.4059], ["Be", 0.746, 0.0844, 0.2486], ["O", 0.6482, 0.3658, 0.9926], ["O", 0.7012, 0.2289, 0.2416], ["Be", 0.5818, 0.2907, 0.8769], ["Y", 0.5775, 0.6284, 0.5255], ["O", 0.8868, 0.2401, 0.7542], ["O", 0.8672, 0.5065, 0.0914], ["Be", 0.5209, 0.3956, 0.4635], ["Be", 0.6541, 0.802, 0.8638], ["O", 0.1052, 0.8607, 0.318], ["Be", 0.4598, 0.7834, 0.7198], ["Be", 0.8028, 0.3659, 0.7545], ["O", 0.1897, 0.3817, 0.24], ["O", 0.01, 0.3096, 0.5511], ["O", 0.8843, 0.9656, 0.7733], ["O", 0.31, 0.621, 0.1361], ["Be", 0.1191, 0.4928, 0.2906], ["O", 0.1695, 0.0307, 0.8712], ["O", 0.2588, 0.9571, 0.5717], ["Be", 0.1383, 0.2676, 0.6138], ["Be", 0.6672, 0.7705, 0.1458], ["O", 0.669, 0.9412, 0.8562], ["O", 0.4439, 0.3455, 0.8979], ["O", 0.4463, 0.3767, 0.142], ["Y", 0.9347, 0.9497, 0.3711], ["Be", 0.9289, 0.4142, 0.9885], ["Be", 0.9994, 0.5717, 0.08], ["Y", 0.8361, 0.6225, 0.2773], ["O", 0.7935, 0.914, 0.5506], ["O", 0.8223, 0.1536, 0.5452], ["O", 0.167, 0.3444, 0.7388], ["O", 0.6952, 0.022, 0.1202], ["Y", 0.7285, 0.1074, 0.7346], ["O", 0.1991, 0.2406, 0.004], ["O", 0.2774, 0.5621, 0.6384], ["Be", 0.8126, 0.9123, 0.8826], ["O", 0.2772, 0.5682, 0.8676], ["Be", 0.7773, 0.7718, 0.4904], ["O", 0.9841, 0.5407, 0.6097], ["O", 0.7659, 0.6556, 0.5788], ["Y", 0.7518, 0.2104, 0.0508], ["O", 0.8912, 0.4905, 0.4184], ["O", 0.0667, 0.4732, 0.9932], ["O", 0.6098, 0.4763, 0.376], ["Y", 0.4888, 0.5586, 0.2261], ["O", 0.3915, 0.3526, 0.4052], ["Be", 0.8976, 0.925, 0.6434], ["O", 0.9011, 0.7549, 0.413], ["O", 0.2056, 0.2597, 0.47], ["Be", 0.2742, 0.5852, 0.4993], ["O", 0.1048, 0.7045, 0.7521], ["Be", 0.8291, 0.9563, 0.1189], ["O", 0.9007, 0.9296, 0.9938], ["O", 0.38, 0.8521, 0.3338], ["O", 0.3217, 0.7883, 0.7458], ["O", 0.5511, 0.8325, 0.0956], ["O", 0.0248, 0.9038, 0.5975], ["O", 0.7743, 0.752, 0.9199], ["O", 0.9361, 0.2675, 0.0116], ["O", 0.8898, 0.0588, 0.2044], ["Be", 0.5629, 0.9705, 0.1231], ["Be", 0.5106, 0.4106, 0.0125], ["Be", 0.2526, 0.6569, 0.7478], ["Be", 0.3452, 0.7397, 0.4019], ["O", 0.9712, 0.2638, 0.3331], ["Be", 0.0146, 0.4526, 0.4987], ["O", 0.7098, 0.0252, 0.3683], ["O", 0.8075, 0.8123, 0.1609], ["Y", 0.0793, 0.8549, 0.8822], ["O", 0.6577, 0.7624, 0.3992], ["O", 0.1277, 0.1331, 0.6656], ["Y", 0.2452, 0.0001, 0.3635], ["Y", 0.0619, 0.2203, 0.1701], ["Be", 0.0565, 0.2187, 0.4368], ["O", 0.0455, 0.5868, 0.2209], ["O", 0.8645, 0.4549, 0.8554], ["Be", 0.3469, 0.2326, 0.486], ["O", 0.3982, 0.2172, 0.625], ["O", 0.1926, 0.0799, 0.1968]]}, "structure_after_r2scan": {"lattice_angstrom": [[10.838, 0.247, -0.155], [0.247, 11.125, -0.297], [-0.155, -0.297, 11.098]], "sites_fractional": [["O", 0.4379, 0.0099, 0.8778], ["O", 0.6573, 0.3111, 0.755], ["O", 0.7705, 0.4227, 0.617], ["O", 0.074, 0.078, 0.4459], ["O", 0.5034, 0.5438, 0.0081], ["O", 0.5395, 0.7264, 0.8178], ["O", 0.5995, 0.2779, 0.5006], ["Y", 0.5404, 0.9158, 0.4386], ["Y", 0.3987, 0.7143, 0.9729], ["Y", 0.0736, 0.2169, 0.8504], ["O", 0.5996, 0.0624, 0.5828], ["O", 0.6347, 0.1451, 0.8974], ["O", 0.6625, 0.629, 0.1699], ["O", 0.2369, 0.7435, 0.4992], ["Be", 0.3062, 0.8304, 0.5989], ["O", 0.4617, 0.0609, 0.1567], ["Be", 0.5754, 0.0207, 0.8899], ["Be", 0.2415, 0.3816, 0.3866], ["Y", 0.3239, 0.0756, 0.7253], ["Y", 0.7079, 0.544, 0.9776], ["O", 0.0019, 0.6868, 0.0106], ["Y", 0.1482, 0.7492, 0.1543], ["Y", 0.3639, 0.418, 0.7272], ["Be", 0.8415, 0.5392, 0.5791], ["Be", 0.7314, 0.0455, 0.4993], ["Y", 0.0512, 0.5346, 0.8133], ["Be", 0.635, 0.3702, 0.6284], ["Y", 0.2984, 0.0532, 0.0303], ["O", 0.5191, 0.4617, 0.6088], ["Be", 0.1191, 0.024, 0.574], ["Be", 0.8731, 0.7652, 0.016], ["Be", 0.918, 0.2242, 0.6087], ["Y", 0.2775, 0.4329, 0.0331], ["O", 0.4201, 0.121, 0.4219], ["Y", 0.7854, 0.3214, 0.41], ["Y", 0.4925, 0.2251, 0.2684], ["Be", 0.5168, 0.1721, 0.5404], ["O", 0.2328, 0.8515, 0.014], ["O", 0.4669, 0.8051, 0.5917], ["O", 0.153, 0.5117, 0.4353], ["Y", 0.0501, 0.7062, 0.5509], ["O", 0.3946, 0.6127, 0.4099], ["Be", 0.7378, 0.071, 0.2482], ["O", 0.6535, 0.3528, 0.9981], ["O", 0.6954, 0.2172, 0.247], ["Be", 0.5878, 0.2852, 0.8761], ["Y", 0.5839, 0.6292, 0.5368], ["O", 0.8905, 0.2391, 0.7431], ["O", 0.8681, 0.4959, 0.0961], ["Be", 0.5173, 0.3992, 0.4683], ["Be", 0.6583, 0.7872, 0.8592], ["O", 0.1061, 0.8719, 0.2978], ["Be", 0.4513, 0.7843, 0.7277], ["Be", 0.8045, 0.365, 0.7522], ["O", 0.1967, 0.3952, 0.2439], ["O", 0.0008, 0.3092, 0.5445], ["O", 0.8969, 0.9736, 0.7758], ["O", 0.3086, 0.6234, 0.136], ["Be", 0.1233, 0.5079, 0.2944], ["O", 0.1729, 0.0405, 0.8622], ["O", 0.2674, 0.9662, 0.571], ["Be", 0.1346, 0.2772, 0.6129], ["Be", 0.6675, 0.7623, 0.1378], ["O", 0.6781, 0.9254, 0.8456], ["O", 0.4451, 0.3399, 0.8962], ["O", 0.4513, 0.3744, 0.1443], ["Y", 0.9376, 0.9489, 0.3735], ["Be", 0.9259, 0.4025, 0.9903], ["Be", 0.9978, 0.5603, 0.0826], ["Y", 0.8352, 0.623, 0.2821], ["O", 0.7933, 0.9201, 0.556], ["O", 0.825, 0.149, 0.5334], ["O", 0.1627, 0.3584, 0.7386], ["O", 0.6898, 0.0114, 0.108], ["Y", 0.734, 0.1115, 0.7266], ["O", 0.2151, 0.2427, 0.0017], ["O", 0.2791, 0.5727, 0.6366], ["Be", 0.8195, 0.9239, 0.8742], ["O", 0.2695, 0.5746, 0.8669], ["Be", 0.7807, 0.775, 0.4977], ["O", 0.9853, 0.5352, 0.6222], ["O", 0.7761, 0.6687, 0.5915], ["Y", 0.7574, 0.1958, 0.0604], ["O", 0.8863, 0.4939, 0.4257], ["O", 0.0693, 0.4524, 0.0004], ["O", 0.6085, 0.471, 0.3834], ["Y", 0.4891, 0.5567, 0.233], ["O", 0.3875, 0.3565, 0.4108], ["Be", 0.9068, 0.9319, 0.6419], ["O", 0.9051, 0.7567, 0.4172], ["O", 0.2, 0.27, 0.4673], ["Be", 0.2779, 0.5946, 0.5004], ["O", 0.0958, 0.7109, 0.7521], ["Be", 0.8258, 0.9389, 0.1166], ["O", 0.9006, 0.9078, 0.9885], ["O", 0.3804, 0.8476, 0.3385], ["O", 0.3099, 0.7942, 0.7469], ["O", 0.5471, 0.8262, 0.0898], ["O", 0.0344, 0.9098, 0.5934], ["O", 0.766, 0.721, 0.9233], ["O", 0.9363, 0.2575, 0.0089], ["O", 0.8796, 0.0401, 0.2081], ["Be", 0.5591, 0.9631, 0.1185], ["Be", 0.515, 0.3999, 0.0173], ["Be", 0.2459, 0.6635, 0.7472], ["Be", 0.3395, 0.7419, 0.4032], ["O", 0.9695, 0.2632, 0.3219], ["Be", 0.0075, 0.4512, 0.505], ["O", 0.6981, 0.0132, 0.3638], ["O", 0.8093, 0.7988, 0.1527], ["Y", 0.0847, 0.8724, 0.8698], ["O", 0.6588, 0.7541, 0.4091], ["O", 0.1301, 0.145, 0.6619], ["Y", 0.2454, 0.0042, 0.3548], ["Y", 0.0786, 0.2491, 0.1649], ["Be", 0.0556, 0.2202, 0.4284], ["O", 0.043, 0.5943, 0.2218], ["O", 0.8645, 0.4466, 0.8606], ["Be", 0.3427, 0.2394, 0.4853], ["O", 0.3965, 0.2281, 0.6241], ["O", 0.1995, 0.099, 0.1968]]}, "run_times": ["r²SCAN and HSE06 on the channel's crystal in our DFT code (4 atoms): 11 s on 16 vCPUs (Intel Xeon).", "melt, quench and vibrations of the glass with PET-MAD, 6 runs (121 atoms): 1,148 to 1,803 s each on 4 vCPUs (AMD EPYC, Intel Xeon).", "r²SCAN relaxation of the glass in our DFT code, 6 runs (121 atoms): 194 to 363 s each on 16 vCPUs (Intel Xeon).", "levels of the glass in our DFT code, once with HSE06 and twice with dielectric-dependent PBE0, 6 runs (121 atoms): 228 to 395 s each on 16 vCPUs (Intel Xeon).", "melt and quench of the insulator on the channel with PET-MAD, 10 runs (309 atoms): 752 to 1,524 s each on 16 vCPUs (AMD EPYC, Intel Xeon).", "r²SCAN relaxation of the stack in our DFT code, 10 runs (399 atoms): 554 to 1,122 s each on 16 vCPUs (Intel Xeon)."]}